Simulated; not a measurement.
{"formula": "In3GaN4", "space_group": "Cm", "property": "Seebeck coefficient against doping and temperature", "of": {"carriers": "electrons"}, "method": {"name": "Boltzmann equation at a constant relaxation time, on r²SCAN's bands with spin–orbit coupling", "program": "The DFT code and BoltzTraP2 26.3.1", "known_error": "In our tests on 18 doped crystals with gaps under 1 eV in r²SCAN, it missed 76 measured coefficients by 24 μV/K in the median, and nine in ten by under 100."}, "notes": ["BoltzTraP2 interpolated the bands from 235 k-points that symmetry leaves distinct, and misses further points near the edges by about 1 meV.", "The undoped values hang on the gap, and the coefficient above all on the assumption that electrons and holes have the same relaxation time. At 300 K they hold only for a perfect crystal, since a real one's defects can outnumber so few carriers.", "Each mass is that of one parabolic band with as many electrons and the same conductivity or Seebeck coefficient. Those are of the electrons alone, and count the undoped crystal's own among them.", "The values without an axis are for grains of all orientations side by side. In so low a symmetry the axes are the conductivity's principal ones, which are found anew at each doping and temperature.", "While one sign of carrier conducts, the coefficient depends on how the relaxation time changes with energy, and not on its length. The second set of values has scattering in proportion to the density of states, which in doped crystals missed measurements by more, nearly always falling short, and sometimes had the wrong sign.", "The highest power factor is sought among the dopings of 10¹⁷ to 10²¹ per cm³ that give the coefficient the carriers' own sign, and leave the Fermi level within 0.5 eV of the gap.", "Doping only moves the Fermi level in the static crystal's bands, which is crude at 10²¹ per cm³. Phonon drag and polarons are left out, and whether the crystal can be so doped or so heated isn't calculated."], "caution": "Some of these results are doubtful; see the notes after them.", "values": {"net_doping_per_cm3": [1e+18, 1e+19, 1e+20, 1e+21], "seebeck_coefficient_microvolt_per_K": {"300 K": [-142, -48, null, null], "600 K": [-210, -95, null, null], "900 K": [-163, -132, null, null]}, "seebeck_coefficient_with_scattering_by_density_of_states_microvolt_per_K": {"300 K": [-85, -11, null, null], "600 K": [-146, -32, null, null], "900 K": [-118, -57, null, null]}, "seebeck_coefficient_by_axis_microvolt_per_K": {"best conducting": {"300 K": [-140, -47, null, null], "600 K": [-205, -93, null, null], "900 K": [-155, -129, null, null]}, "second": {"300 K": [-144, -49, null, null], "600 K": [-214, -97, null, null], "900 K": [-173, -134, null, null]}, "third": {"300 K": [-143, -49, null, null], "600 K": [-211, -96, null, null], "900 K": [-162, -133, null, null]}}, "conductivity_over_relaxation_time_1e18_per_ohm_m_s": {"300 K": [0.41, 2.8, null, null], "600 K": [0.42, 2.6, null, null], "900 K": [1.0, 2.5, null, null]}, "conductivity_over_relaxation_time_by_axis_1e18_per_ohm_m_s": {"best conducting": {"300 K": [0.44, 2.8, null, null], "600 K": [0.44, 2.7, null, null], "900 K": [1.1, 2.6, null, null]}, "second": {"300 K": [0.41, 2.8, null, null], "600 K": [0.42, 2.6, null, null], "900 K": [1.0, 2.6, null, null]}, "third": {"300 K": [0.39, 2.6, null, null], "600 K": [0.39, 2.5, null, null], "900 K": [0.99, 2.4, null, null]}}, "undoped_seebeck_coefficient_microvolt_per_K": {"300 K": -470, "600 K": -232, "900 K": -160}, "undoped_seebeck_coefficient_with_scattering_by_density_of_states_microvolt_per_K": {"300 K": -487, "600 K": -208, "900 K": -128}, "undoped_seebeck_coefficient_by_axis_microvolt_per_K": {"best conducting": {"300 K": -416, "600 K": -218, "900 K": -150}, "second": {"300 K": -511, "600 K": -247, "900 K": -172}, "third": {"300 K": -495, "600 K": -234, "900 K": -158}}, "undoped_conductivity_over_relaxation_time_1e18_per_ohm_m_s": {"300 K": 0.0029, "600 K": 0.2, "900 K": 0.93}, "undoped_conductivity_over_relaxation_time_by_axis_1e18_per_ohm_m_s": {"best conducting": {"300 K": 0.0033, "600 K": 0.21, "900 K": 0.97}, "second": {"300 K": 0.0028, "600 K": 0.2, "900 K": 0.93}, "third": {"300 K": 0.0027, "600 K": 0.19, "900 K": 0.88}}, "undoped_carriers_of_each_sign_per_cm3": {"300 K": 5900000000000000.0, "600 K": 5.3e+17, "900 K": 3.1e+18}, "fermi_level_above_the_conduction_band_bottom_eV": {"300 K": [0.05, 0.23, null, null], "600 K": [0.02, 0.21, null, null], "900 K": [0.06, 0.18, null, null]}, "conductivity_mass_in_electron_masses": {"300 K": [0.069, 0.1, null, null], "600 K": [0.082, 0.11, null, null], "900 K": [0.1, 0.12, null, null]}, "seebeck_mass_in_electron_masses": {"300 K": [0.057, 0.075, null, null], "600 K": [0.064, 0.079, null, null], "900 K": [0.076, 0.085, null, null]}, "highest_power_factor_over_relaxation_time_1e10_W_per_m_K2_s": {"300 K": 0.83, "600 K": 2.4, "900 K": 4.6}, "doping_at_that_power_factor_per_cm3": {"300 K": 1e+18, "600 K": 6e+18, "900 K": 2e+19}, "seebeck_coefficient_at_that_power_factor_microvolt_per_K": {"300 K": -131, "600 K": -121, "900 K": -100}, "gap_of_these_bands_eV": 0.33}, "structure": {"cell": {"a": 12.681, "b": 3.449, "c": 5.992, "beta": 117.93}, "sites": [["In", "2a", 0, 0, 0], ["In", "2a", 0.2441, 0, 0.9068], ["In", "2a", 0.4888, 0, 0.4893], ["Ga", "2a", 0.7457, 0, 0.4176], ["N", "2a", 0.1947, 0, 0.2137], ["N", "2a", 0.4337, 0, 0.0975], ["N", "2a", 0.6827, 0, 0.6624], ["N", "2a", 0.9213, 0, 0.5933]], "relaxed_in": "r²SCAN", "starting_structure": "an ordered model of a disordered alloy, made by putting other elements into a structure from the Materials Project or the Crystallography Open Database and relaxing it with the learned potential PET-OMat"}, "ground_state": {"method": "r²SCAN", "program": "dft", "energy_above_hull_meV_per_atom": 47, "magnetic_order": "none"}, "notes_on_the_results": {"notes": ["The undoped crystal's own electrons and holes change the coefficient by 10 μV/K or more up to 10¹⁸ per cm³ at 600 K and up to 10¹⁸ at 900 K, and the second set's often at heavier doping and lower temperature too. Those values hang on the gap, and on giving electrons and holes the same relaxation time. r²SCAN usually makes a gap too narrow. HSE06 gives these bands a gap of 1.02 eV.", "The bands have a gap of 0.33 eV, against a gap of 0.33 eV without spin–orbit coupling.", "Within 0.3 eV of their bottom, the conduction bands have minima at Γ (one valley).", "A null Seebeck coefficient at one doping is where the Fermi level would lie over 0.5 eV beyond the gap, which wasn't calculated.", "The remaining notes are on the crystal's structure and ground state.", "Another structure of this formula, one from the Materials Project in space group P6_3mc, lies 26 meV per atom below the crystal.", "In r²SCAN, a gap as narrow as this crystal's is often half the real one, or less."]}, "run_times": {"this_property": ["r²SCAN+SOC single point with band energies, 4 runs (8 atoms, 160 k-points): from 11 s (bands at 30 k-points) to 20 s (bands at 112 k-points) on 16 vCPUs (AMD EPYC), summing to 57 s.", "BoltzTraP2, band interpolation and Boltzmann transport (8 atoms, 12 bands, 235 irreducible k-points): 42 s on 4 vCPUs (AMD EPYC).", "BoltzTraP2, band interpolation and search for valleys (8 atoms, 12 bands, 235 irreducible k-points): 34 s on 4 vCPUs (AMD EPYC).", "Together these used 20 vCPU-minutes."]}}